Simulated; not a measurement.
{"film": "amorphous In–Ga–Zn oxide (In:Ga:Zn = 1:4:1)", "defect": "one H in an oxygen vacancy", "series": "Single H atoms in oxygen vacancies in amorphous In–Ga–Zn oxide (In:Ga:Zn = 1:4:1), from site to site", "method": "Plane-wave PAW DFT in our DFT code, at the one k-point (¼, ¼, ¼) and at the film's own fixed lattice. r²SCAN found the structures, with the middle of a smooth cutoff at 330 eV in the searches and then at 540 eV. HSE06, DD-PBE0 and HISS are single points at those structures, at 510 eV. DD-PBE0 has 1/ε∞ = 0.294 of exact exchange, by the film's calculated ε∞, and HISS is a double range-separated hybrid. An even number of electrons was relaxed without spin, and then tested for a lower magnetic state in r²SCAN, but in the hybrids only at saddles with a narrow gap. \"HSE06, relaxed\" is no single point, but has each structure converged again in HSE06. At each charge DFT relaxed starting structures about the site, and for a full shell that stayed there a learned potential proposed more. The lowest form at the site was taken, which needn't be the lowest in the cell. Where hops were searched, it then settled, step by step, into any lower minimum that it reaches with its electrons kept, either over less than 0.2 eV or, if that minimum is no hop away, by a way no higher than its lowest hop. Values are for the settled form unless they say otherwise. Only forms with the H on metal were searched, and a hydroxyl beside trapped electrons may lie lower. Further electrons count as the defect's if a metal within 4.2 Å of the H has a good share of them, so their trap may be a new bond beside it. Some starts at −1 moved metals or an O by 1 to 3 Å to make room for one, and how fast such a form arises is unknown. The learned potential followed up only the first round of those starts, and only where that gave a new or lower form. A formation energy has the Fermi level at the conduction edge, counts O from ½O₂ and H from ½H₂ at rest, and has Kumagai and Oba's correction for a charge's images. A level (q/q′) is the Fermi level at which those charges tie. Levels are counted from the same method's conduction edge in the perfect cell, with its atoms at rest, so a negative one is in the gap and a positive one in the band. That edge is at Γ, from a 2×2×2 mesh. Electrons that spread over more than a quarter of the atoms are the band's, and give no value. Atoms' shares and charges, lengths and harmonic wavenumbers are r²SCAN's. A free energy adds the ideal gas and three modes for each atom that comes or goes, and no other change in the film's vibrations or edges. To see whether the glass itself had relaxed, each full shell's form was undone, with any missing O put back in the best of up to 25 holes. A form one hop away wasn't, and may include such a gain. It's the end of one of the lowest few hops, and others may end lower. In, Ga and Zn count as bonded to O within 2.65, 2.35 and 2.5 Å, and to H within 2.45, 2.2 and 2.25. A bond to O is broken or made if it passes that by 0.15 Å on both sides. Coordinates are in Å from the O, the vacant site, the H or the middle of two H.", "film's_making": "The film is modelled by 8 cubic, periodic and stoichiometric cells of 174 atoms, with no surface and no hydrogen of their own. A learned potential cooled each from a melt, at 10 K/ps from 1,900 to 700 K, at no pressure. r²SCAN relaxed the cells to zero pressure, though a cube keeps a shear stress of about 1 GPa, and aged them: it put a vacancy (neutral, and +2) or a proton at each O, or a hydride beside each metal atom, relaxed, undid that and relaxed again, and kept any form that was over 0.04 eV lower with no O–O or metal–metal bond. A wider search can still find lower ones. A sputtered or ALD film isn't made so, and its structure may differ.", "known_errors": "At 34 sites r²SCAN's search was repeated with twice the effort and another seed. Of their 60 forms, 49 kept their energy within 0.05 eV. Seven came out lower, by up to 0.4 eV (about 30% of r²SCAN's gap), and four higher, by up to 0.75. Forms in five compositions were relaxed again in cells eight times as large, in r²SCAN at the lower cutoff and with no new search. Some bare vacancies then gave their electrons to the band, and fell by 0.4 to 1.5 eV (30% of r²SCAN's gap or more), so the small cell can hold forms that a film wouldn't. They were all three neutral ones whose filled level lay within 0.3 eV of the conduction edge, three of 13 from there to 0.7, and seven of nine at +1 within 0.6, but none of 13 deeper forms. With electrons kept at the defect, 39 levels moved by 0.05 eV (root mean square; 4% of that gap), and 81 formation energies by 0.06, but 20 others, in which more than five atoms move over 0.5 Å, by 0.18 (15%). At the same structures, 16 r²SCAN levels differed in VASP by 0.04 eV, and 40 formation energies by 0.07 (root mean squares; 3 and 5% of the gap). From each method's conduction edge, 29 levels lay on average 0.57 eV higher in r²SCAN than in the RPA with G₀W₀'s edge, and 0.40 higher in HSE06 (19 and 14% of G₀W₀'s gap). DD-PBE0's and HISS's differed from the RPA's by 2 and 5% of it (root mean squares), though their gaps are 17% wider. Those tests were made before starts that rearrange the film were added at −1. With about twice the starts, that form's energy then stayed within 0.05 eV at 11 of 16 sites, fell at two, by up to 0.7 eV (about half of r²SCAN's gap), and rose at three, by up to 0.5. In cells eight times as large, 20 forms with two electrons trapped beside one H were relaxed again too. Five of the nine whose filled level lay over r²SCAN's conduction edge or within 0.3 eV of it gave them to the band, but none of 11 deeper ones. With their electrons kept, their levels moved by 0.05 eV (root mean square; 3% of r²SCAN's gap). ", "lab_check": "We found no measured thermodynamic level or formation energy of this defect in an amorphous film, so those and their trends with composition are unchecked. In crystalline ZnO, r²SCAN makes H on an O site a shallow donor, as is observed. Five of hydrogen's harmonic wavenumbers in crystalline ZnO and In₂O₃ were 5.3% from measured ones in r²SCAN (root mean square, with the stretches' anharmonicity taken out), which just misses our bar of 5%. This defect's two were 8% low and 5% high. HSE06's gap of amorphous InGaZnO₄ is 21% under measured ones, and DD-PBE0's and HISS's are 8 to 9% over.", "cell": {"atoms": "In12 Ga48 Zn12 O102", "side_Å": 12.87, "film's_density_g/cm³": 5.53}, "site": "cell 4, site 149 (InGa2Zn), an O that was chosen at random, apart from its cell's others", "that_O_in_the_perfect_film": {"its_metals_(and_how_many_O_each_has)": "Ga at 1.84 Å (4 O), Zn at 1.97 Å (5 O), Ga at 2.04 Å (6 O), In at 2.23 Å (6 O)", "Bader_charge_e": -1.31, "electron's_potential_energy_over_the_mean_at_O_eV": -0.03, "atoms_within_3.5_Å_xyz": "O 0.00 0.00 0.00; Ga -1.17 -1.11 0.87; Zn 0.80 1.37 1.17; Ga -0.38 1.21 -1.60; In 1.17 -1.55 -1.10; O 1.25 0.28 -2.27; O 0.73 2.46 -0.62; O -0.09 -2.67 0.42; O -2.65 -0.93 -0.18; O -2.06 1.75 -0.86; O 2.74 -1.02 0.26; O -1.56 -0.02 -2.64; O -1.73 -0.85 2.57; O -0.44 1.92 2.57; O 1.34 -1.39 2.71; O -0.53 -2.58 -2.21; O 2.53 1.25 2.04"}, "cell's_gap_eV": {"r²SCAN": 1.89, "HSE06": 3.02, "DD-PBE0": 4.16, "HISS": 3.99, "HSE06, relaxed": 3.07}, "calculated_static_permittivity_in_the_correction": 11.9, "charges": [{"charge": "+1", "starting_structures": "23", "hydrogen_is": "H on metal", "hydrogen": [{"nearest_O_Å": 2.637, "its_metals": "Ga at 1.62 Å (3 O), Zn at 1.76 Å (4 O)", "Bader_charge_e": -0.47}], "from_the_chosen_site_Å": 0.46, "film's_change": {"furthest_move": "Ga by 0.29 Å"}, "atoms_within_3.5_Å_xyz": "H 0.00 0.00 0.00; Ga -1.07 -1.13 0.47; Zn 0.78 1.38 0.78; O 0.67 2.33 -1.04; O -0.02 -2.64 -0.09; Ga -0.41 1.32 -2.27; In 1.26 -1.75 -1.66; O -2.50 -1.01 -0.67; O 1.14 0.18 -2.56; O -0.48 1.87 2.15; O -1.76 -0.94 2.12; O 2.70 -1.09 -0.21; O -2.01 1.67 -1.32; O 1.33 -1.48 2.25; O 2.52 1.16 1.59; Ga 2.83 -0.64 1.63", "H's_wavenumbers_cm⁻¹": [1774, 891, 676], "formation_energy_eV": {"r²SCAN": 3.57, "HSE06": 3.64, "DD-PBE0": 4.16, "HISS": 4.24, "HSE06, relaxed": 3.67}, "of_which_the_images'_correction_in_r²SCAN_eV": 0.12, "to_add_for_a_free_energy_eV": {"for its O, against 0.2 bar of O₂": {"100 °C": -0.41}, "for its H, against 0.05 bar of H₂": {"100 °C": 0.32, "250 °C": 0.44}, "note": "Those two gases can't be in equilibrium together. In H₂, water sets a far lower potential for O, which wasn't calculated."}}, {"charge": "0", "starting_structures": "7, of which 4 gave electrons to the conduction band", "hydrogen_is": "H on metal", "hydrogen": [{"nearest_O_Å": 2.237, "its_metals": "Ga at 1.57 Å (3 O), Zn at 1.66 Å (4 O)", "Bader_charge_e": -0.44}], "trapped_electrons": {"of_the_highest_filled_level": "Ga with 4 O has 30% (and gains 0.45 e), Ga with 4 O has 4% (and gains 0.13 e)", "closest_of_those_metals": "Ga–Ga at 3.55 Å, against 3.46 in the perfect film"}, "from_the_chosen_site_Å": 0.76, "film's_change": {"furthest_move": "O by 1.71 Å", "move_over_0.5_Å": "3 O", "bonds_broken": "1 In–O, 3 Ga–O and 2 Zn–O", "bonds_made": "1 In–O and 2 Ga–O"}, "trapped_electrons'_Kohn–Sham_level_eV": {"r²SCAN": -0.08, "HSE06": -0.48, "DD-PBE0": -1.41, "HISS": -0.91, "HSE06, relaxed": -0.71}, "formation_energy_eV": {"r²SCAN": 5.64, "HSE06": 5.59, "DD-PBE0": 5.68, "HISS": 5.95, "HSE06, relaxed": 5.58}}, {"charge": "−1", "starting_structures": "67, of which 40 gave electrons to the conduction band, 2 trapped their charge elsewhere in the film and 3 went to another place or bonding", "hydrogen_is": "H on metal", "hydrogen": [{"nearest_O_Å": 2.269, "its_metals": "Ga at 1.58 Å (3 O), Zn at 1.67 Å (3 O)", "Bader_charge_e": -0.44}], "trapped_electrons": {"of_the_highest_filled_level": "Ga with 4 O has 20% (and gains 0.62 e), Ga with 3 O has 19% (and gains 0.67 e)", "closest_of_those_metals": "Ga–Ga at 2.44 Å, against 3.46 in the perfect film"}, "from_the_chosen_site_Å": 0.72, "film's_change": {"furthest_move": "O by 1.76 Å", "move_over_0.5_Å": "3 O and 1 Ga", "bonds_broken": "1 In–O, 4 Ga–O and 2 Zn–O", "bonds_made": "1 In–O and 2 Ga–O"}, "atoms_within_3.5_Å_xyz": "H 0.00 0.00 0.00; Ga -0.94 -1.23 0.31; Zn 1.00 1.13 0.72; O 1.31 0.61 -1.75; O -0.36 1.73 1.98; O 0.16 -2.67 -0.31; O -2.32 -1.12 -0.88; O -1.70 -1.08 1.94; Ga 0.03 1.94 -2.09; O -1.79 1.58 -1.64; In 1.35 -1.60 -2.02; O 1.44 -1.61 2.07; O 2.86 -1.35 -0.40; O 2.76 0.93 1.44; Ga -1.49 0.62 2.85; Ga 2.98 -0.89 1.41", "H's_wavenumbers_cm⁻¹": [2037, 928, 546], "trapped_electrons'_Kohn–Sham_level_eV": {"r²SCAN": -1.08, "HSE06": -1.82, "DD-PBE0": -2.85, "HISS": -2.49, "HSE06, relaxed": -1.82}, "formation_energy_eV": {"r²SCAN": 5.42, "HSE06": 5.04, "DD-PBE0": 4.62, "HISS": 4.91, "HSE06, relaxed": 5.01}, "of_which_the_images'_correction_in_r²SCAN_eV": 0.09, "to_add_for_a_free_energy_eV": {"for its O, against 0.2 bar of O₂": {"100 °C": -0.41}, "for its H, against 0.05 bar of H₂": {"100 °C": 0.33}, "note": "Those two gases can't be in equilibrium together. In H₂, water sets a far lower potential for O, which wasn't calculated."}}], "level_(+1/−1)_from_the_conduction_edge_eV": {"r²SCAN": 0.92, "HSE06": 0.7, "DD-PBE0": 0.23, "HISS": 0.34, "HSE06, relaxed": 0.67}, "stable_charge_at_the_conduction_edge,_before_any_hop": {"r²SCAN": "+1", "HSE06": "+1", "DD-PBE0": "+1", "HISS": "+1", "HSE06, relaxed": "+1"}, "those_methods_agree_on_it": true, "formation_energy_of_this_site's_vacancy_with_no_H,_before_any_settling_elsewhere,_by_charge_eV": {"+2": {"r²SCAN": 4.31, "HSE06": 4.53, "DD-PBE0": 5.55, "HISS": 5.51, "HSE06, relaxed": 4.57}, "0": {"r²SCAN": 4.01, "HSE06": 3.8, "DD-PBE0": 3.89, "HISS": 4.18, "HSE06, relaxed": 3.77}}, "energy_of_filling_it_from_H₂,_for_each_H,_with_electrons_at_the_conduction_edge_eV": {"from charge 0 to +1": {"r²SCAN": -0.43, "HSE06": -0.15, "DD-PBE0": 0.27, "HISS": 0.05, "HSE06, relaxed": -0.1}, "from charge +2 to +1": {"r²SCAN": -0.73, "HSE06": -0.89, "DD-PBE0": -1.39, "HISS": -1.27, "HSE06, relaxed": -0.9}}, "repeats": [{"method": "Exact exchange with RPA correlation in our DFT code, on r²SCAN's orbitals, with a screening cutoff of 200 eV and at the same k-point and structures. The program warns of so coarse a mesh, but in one InGaZnO₄ cell a 2×2×2 one moved a level and two barriers by under 0.01 eV (about 1% of a barrier). The gap and the edge are G₀W₀'s, on r²SCAN, with a 2×2×2 mesh and a screening cutoff of 100 eV, and the images' correction is r²SCAN's.", "cell's_gap_eV": 3.56, "level_(+1/−1)_from_the_conduction_edge_eV": 0.31}], "notes": ["At charge 0, in r²SCAN and HSE06, the highest filled level lies over the conduction edge or within 0.6 eV of it, so in a larger cell the band may take its electrons.", "At charge −1, a start whose charge was trapped further off, and so doesn't count as this defect's, lay 0.1 eV lower in the search.", "At charge −1, the film doesn't go back once the defect is undone, but in r²SCAN stays 0.25 eV over where it began."], "note_on_the_runs": "A run of rough relaxations has up to four, with the time of all and the steps of the longest.", "run_times": ["rough r²SCAN relaxations of a search, in our DFT code, 40 runs (174 atoms): 110 to 2,023 s each on 4 vCPUs (AMD EPYC, Intel Xeon).", "relaxations with a learned potential, and not DFT, 2 runs (174 atoms): 5 to 9 s each on one shared H100.", "r²SCAN relaxation and single point, in our DFT code, 4 runs (174 atoms): 157 to 552 s each on 8 vCPUs (AMD EPYC, Intel Xeon).", "single points in HSE06, DD-PBE0, HISS, with the search for lower states, in our DFT code, 3 runs (174 atoms): 44 to 136 s each on one H100.", "HSE06 relaxation and single point, in our DFT code, 3 runs (174 atoms): 30 to 61 s each on one H100.", "r²SCAN force constants by finite differences, in our DFT code, 3 runs (174 atoms): 190 to 281 s each on 8 vCPUs (AMD EPYC, Intel Xeon).", "the molecule O₂ in each method, in our DFT code (2 atoms): 68 s on one H200.", "the molecule H₂ in each method, in our DFT code (2 atoms): 68 s on one H200.", "single point with r²SCAN, then GW, in our DFT code (174 atoms): 40 s on one H100.", "single point with r²SCAN, then the RPA, in our DFT code, 2 runs (174 atoms): 100 to 102 s each on one H100.", "rough r²SCAN relaxations of a search, in our DFT code (174 atoms): 8 s on one H200.", "r²SCAN relaxation and single point, in our DFT code (174 atoms): 13 s on one H200.", "single points in HSE06, DD-PBE0, HISS, with the search for lower states, in our DFT code (174 atoms): 36 s on one H200.", "HSE06 relaxation and single point, in our DFT code (174 atoms): 19 s on one H200.", "single points in r²SCAN, HSE06, DD-PBE0, HISS, with the search for lower states, in our DFT code (174 atoms): 114 s on one H200.", "single points in HSE06, with the search for lower states, in our DFT code (174 atoms): 37 s on one H200."]}